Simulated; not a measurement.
{"formula": "K2CdAu4S4", "space_group": "Ibam", "property": "band gap", "method": {"name": "HSE06, without phonons or spin–orbit coupling, but for the values that name the coupling", "program": "dft", "known_error": "In our tests on 150 semiconductors to which it gave 1 to 4 eV, HSE06 missed the measured gap by 0.3 eV on average, and was up to about 1 eV too narrow in ionic ones."}, "notes": ["The change that spin–orbit coupling makes to the gap is from HSE06 made self-consistent with it.", "HSE06's band edges weren't searched for again with the coupling, so its gap with that may really be narrower.", "In our tests on 16 gaps under 4 eV, HSE06 with the coupling was 0.2 eV narrower than measured on average, and it can be 1 eV narrower in an ionic crystal.", "Coordinates of k are in the reciprocal axes of the conventional cell."], "caution": "The crystal's structure or ground state is in some doubt; see the notes after the results.", "values": {"band_gap_eV": 2.84, "gap_type": "indirect", "valence_top_at": "zone-boundary point k = (0.5, 0.5, 0)", "conduction_bottom_at": "zone-boundary point k = (0, 0, 1)", "least_direct_gap_eV": 3.02, "least_direct_gap_at": "Γ", "band_gap_with_spin_orbit_eV": 2.72, "least_direct_gap_with_spin_orbit_eV": 2.88}, "measured": ["Measured on K2Au4CdS4 (orthorhombic): band gap 2.79 eV."], "structure": {"cell": {"a": 7.027, "b": 10.628, "c": 14.737}, "sites": [["K", "8j", 0.1632, 0.152, 0], ["Cd", "4a", 0, 0, 0.25], ["Au", "8e", 0.25, 0.25, 0.25], ["Au", "8i", 0, 0.5, 0.1363], ["S", "16k", 0.2177, 0.1117, 0.3703]], "relaxed_in": "r²SCAN", "starting_structure": "a measured one from the Crystallography Open Database"}, "ground_state": {"method": "r²SCAN", "program": "dft", "energy_above_hull_meV_per_atom": 0, "band_gap_eV": 2.26, "band_gap_with_spin_orbit_eV": 2.15, "magnetic_order": "none"}, "notes_on_the_results": {"notes": ["The remaining notes are on the crystal's structure and ground state.", "The ground state's band edges weren't searched for again with spin–orbit coupling, so its gap with that may be too wide."]}, "run_times": {"this_property": ["HSE06 single point (22 atoms, 32 k-points): 26 s on 32 vCPUs (AMD EPYC).", "HSE06 single point with band energies (22 atoms, 16 k-points, bands at 1 k-point): 27 s on 16 vCPUs (AMD EPYC).", "HSE06+SOC single point with band energies (22 atoms, 16 k-points, bands at 1 k-point): 2.0 min on 32 vCPUs (AMD EPYC).", "Together these used 86 vCPU-minutes."]}}